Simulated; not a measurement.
{"formula": "Ba2LaAg3O6", "space_group": "P4/mmm", "property": "relaxed structure and formation energy", "method": {"name": "r²SCAN", "program": "dft", "known_error": "On oxides and halides in our tests, it missed measured formation enthalpies by 0.07 eV per atom and volumes by 1% on average. Its competing phases and elements may have used any of our builds. Put on one zero, their energies agreed within 0.13 meV per atom in nine of ten, but about one magnetic run in fifty ended in another state."}, "notes": ["A learned potential took the relaxation's first steps, and DFT finished it. No distortion of lower symmetry was looked for, except any that an order of spins or orbitals brings, so the crystal may be unstable against one.", "The hull is built from a list of measured and predicted phases of these elements, in the same method. Most of those were relaxed by a learned potential and then loosely by DFT, which in a few left the potential's cell as it was.", "In our tests the cohesive energies of 22 transition metals missed by 0.4 eV per atom on average, and a compound carries its elements' errors in proportion.", "The states at the Fermi level are averaged over about 0.1 eV.", "A label such as Ag1 counts that element's sites, in the structure's order.", "Our list of phases has no other structure of this formula, so none was compared."], "caution": "Some of these results are doubtful; see the notes after them.", "structure": {"cell": {"a": 4.118, "c": 12.474}, "sites": [["Ag", "1a", 0, 0, 0], ["Ag", "2g", 0, 0, 0.3626], ["Ba", "2h", 0.5, 0.5, 0.2007], ["La", "1d", 0.5, 0.5, 0.5], ["O", "2g", 0, 0, 0.162], ["O", "4i", 0, 0.5, 0.3766]], "relaxed_in": "r²SCAN", "before_relaxation": {"source": "a calculated one from the Alexandria database", "space_group": "P4/mmm", "cell": {"a": 4.162, "c": 12.724}, "sites": [["Ag", "1a", 0, 0, 0], ["Ag", "2g", 0, 0, 0.3611], ["Ba", "2h", 0.5, 0.5, 0.2011], ["La", "1d", 0.5, 0.5, 0.5], ["O", "2g", 0, 0, 0.1614], ["O", "4i", 0, 0.5, 0.3797]]}}, "values": {"formation_energy_eV_per_atom": -1.796, "energy_above_hull_meV_per_atom": 81, "cohesive_energy_eV_per_atom": 4.6, "band_gap_eV": 0.0, "states_at_fermi_level_per_eV_per_atom": 0.12, "unenhanced_sommerfeld_coefficient_mJ_per_K2_per_mol_of_atoms": 0.27, "density_g_per_cm3": 6.54, "volume_Å3_per_atom": 17.62, "magnetic_order": "none", "dimensions_of_bonding": 3, "is_polar": false, "nearest_neighbours_Å": {"Ag–O": 2.02, "La–O": 2.57, "Ba–O": 2.95}, "neighbours": {"Ag1": "2 O at 2.02 Å (180° apart)", "Ag2": "5 O (4 at 2.07 and 1 at 2.50 Å) [AgO₅ square pyramid]", "Ba": "8 O (4 at 2.95 and 4 at 3.01 Å)", "La": "8 O at 2.57 Å [LaO₈ cube]", "O1": "2 Ag at 2.02 and 2.50 Å (180° apart) and 4 Ba at 2.95 Å", "O2": "2 Ag at 2.07 Å (170° apart), 2 La at 2.57 Å and 2 Ba at 3.01 Å"}, "shortest_distances_of_other_pairs_Å": {"Ag–La": 3.38, "Ag–Ag": 3.43, "Ag–Ba": 3.54, "Ba–La": 3.73}, "lowest_mixture_of_other_formulas": [{"formula": "BaAgO2", "space_group": "P4/mmm", "share_of_atoms": 0.667, "formation_energy_eV_per_atom": -1.62, "structure_is_from": "the Materials Project"}, {"formula": "La2AgO4", "space_group": "I4/mmm", "share_of_atoms": 0.292, "formation_energy_eV_per_atom": -2.733, "structure_is_by_analogy": true}, {"formula": "Ag", "share_of_atoms": 0.042}], "energy_above_that_mixture_meV_per_atom": 81}, "notes_on_the_results": {"notes": ["Through its 2 O, Ag1 shares corners with 2 Ag (Ag–O–Ag 180°) and 8 Ba. Through its 5 O, Ag2 shares faces with 4 Ba, edges with 4 La, and corners with 5 Ag (Ag–O–Ag 170 to 180°). Through its 8 O, Ba shares faces with 4 Ag, 4 Ba and 1 La, and corners with 4 Ag, 4 Ba and 4 La. Through its 8 O, La shares faces with 2 Ba, edges with 8 Ag and 4 La, and corners with 8 Ba.", "The formation energy is relative to fcc Ag, bcc Ba, double hcp La and O₂ molecules.", "No lower state came from starting with parallel or opposed spins.", "By the formula's charges, there are holes on its Ag or its anions, which r²SCAN may spread too far. So the real crystal may have moments or a gap, as most other salts with such holes do in our calculations."]}, "run_times": {"relaxation_and_ground_state": ["The learned potential PET-MAD, first guess at the structure, which DFT may not use (12 atoms): 14 s on 4 vCPUs (Intel Xeon).", "r²SCAN single point, 10 runs (12 atoms): from 11 s (100 k-points, light settings) to 32 s (100 k-points, spin-polarised, light settings) on 4 vCPUs (Intel Xeon), summing to 3.4 min.", "r²SCAN single point, 3 runs (24 atoms, spin-polarised, light settings): from 13 s to 24 s (both of those: 75 k-points) on 16 vCPUs (Intel Xeon), summing to 57 s.", "r²SCAN relaxation (12 atoms, 243 k-points, 6 steps): 13 s on 16 vCPUs (Intel Xeon).", "r²SCAN single point with band energies (12 atoms, 196 k-points, bands at 121 k-points): 13 s on 16 vCPUs (Intel Xeon).", "Together these used 37 vCPU-minutes."]}}